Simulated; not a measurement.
{"formula": "Nb5Mo4Ir", "space_group": "P4/mmm", "property": "orbital make-up of the electronic states", "method": {"name": "r²SCAN, with Löwdin's projections of the states", "program": "our DFT code", "known_error": "In our tests on 61 crystals, our DFT code and VASP agreed within 0.05 eV on a centre and 1 point on a share nine times in ten, but another choice of orbitals often changes a share by 10 to 60% of itself, and typically moves a centre by 0.1 eV, or by 0.3 for an early metal's d and 0.7 for a metal's p."}, "notes": ["Our DFT code projects the states on free atoms' orbitals, made orthogonal by Löwdin's method, and our own script averages over energy, so counts and shares are approximate.", "A shell's centre is the mean energy of the middle 80% of its filled states, over all its element's atoms, and its marks are the means around their 10% and 90% points. Its count includes its share of the bonds, so a formally empty shell has one too.", "Energies are from the Fermi level, and states are counted down to −12 eV, or −17 for Nb 4d and Mo 4d. A shell may have gaps between its marks, so its centre is a mean and needn't be a level. Weight in a distant band can pull a mark far out, and the centre too.", "Densities of states are of both spins, and are converged to about 5%, except beside narrow peaks and in dips. Those at the Fermi level are averaged over about 0.1 eV, so beside a steep edge they take in its tail.", "The rest of the states lies in shells that aren't named, such as most elements' outer s, or in no orbital, as between the atoms. Most metals' empty p shells aren't projected on, so their neighbours' counts and shares take in part of that weight.", "These states are calculated without spin–orbit coupling, which would split Ir 5d."], "structure": {"cell": {"a": 3.224, "c": 15.991}, "sites": [["Nb", "1a", 0, 0, 0], ["Nb", "2g", 0, 0, 0.2017], ["Nb", "2g", 0, 0, 0.3993], ["Mo", "2h", 0.5, 0.5, 0.1003], ["Mo", "2h", 0.5, 0.5, 0.3029], ["Ir", "1d", 0.5, 0.5, 0.5]], "relaxed_in": "r²SCAN", "starting_structure": "a calculated one from the Alexandria database"}, "values": {"filled_shells": {"Nb 4d": {"electrons_per_atom": 4.1, "centre_eV": -2.46, "lower_mark_eV": -4.5, "upper_mark_eV": -0.7}, "Mo 4d": {"electrons_per_atom": 5.3, "centre_eV": -2.15, "lower_mark_eV": -3.9, "upper_mark_eV": -0.7}, "Ir 5d": {"electrons_per_atom": 7.9, "centre_eV": -3.7, "lower_mark_eV": -5.2, "upper_mark_eV": -1.3}}, "states_at_the_fermi_level_per_eV_per_atom": 0.54, "mean_states_per_eV_per_atom_in_ranges_from_the_fermi_level": {"−1.5 to 0 eV": 1.02, "−0.3 to 0 eV": 0.6, "0 to 0.3 eV": 0.67, "0 to 1.5 eV": 0.69}, "shares_at_the_fermi_level_percent": {"Mo 4d": 39, "Nb 4d": 33, "Ir 5d": 12, "the rest": 16}, "states_at_the_fermi_level_per_eV_per_atom_of_its_element": {"Nb 4d": 0.36, "Mo 4d": 0.52, "Ir 5d": 0.67}}, "ground_state": {"method": "r²SCAN", "program": "our DFT code", "energy_above_hull_meV_per_atom": 57, "magnetic_order": "none"}, "notes_on_the_results": {"notes": ["Within 1.5 eV of the Fermi level the density of states, per eV and atom and averaged over about 0.1 eV, is highest (1.38) at −1.05 eV. Within 1.5 eV of the Fermi level it is lowest (0.54) at the Fermi level."]}, "run_times": {"this_property": ["Our DFT code, r²SCAN single point with density of states (10 atoms, 363 k-points, 2,000-point k-mesh for the density of states): 16 s on 16 vCPUs (AMD EPYC)."]}}